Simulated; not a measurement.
{"formula": "InSnO2F", "space_group": "P4mm", "property": "electric field gradients and quadrupole couplings", "method": {"name": "r²SCAN+rVV10", "program": "dft", "known_error": "In our tests on 74 crystals, 83 quadrupole couplings of various elements lay typically 10% from the measured ones, and within 25% four times in five, though small ones can be far off."}, "notes": ["The gradients are for atoms at rest. Vzz is the tensor's principal value of largest size. A coupling is the size of eQVzz/h, for the isotope's tabulated quadrupole moment Q (Stone, IAEA, INDC(NDS)-0833, 2021).", "Spin–orbit coupling is left out, which can move the gradients at and beside In and Sn. In our tests it moved some heavy elements' by next to nothing, and Bi's in Bi₂Se₃ by over half.", "The remaining notes are on the crystal's structure and ground state.", "The gap of an oxide of Zn, Cd, In or tetravalent Sn in r²SCAN+rVV10 is often half the real one."], "caution": "Some of these results are doubtful; see the notes after them.", "structure": {"cell": {"a": 3.966, "c": 4.829}, "sites": [["In", "1a", 0, 0, 0], ["Sn", "1b", 0.5, 0.5, 0.3931], ["O", "2c", 0.5, 0, 0.1491], ["F", "1a", 0, 0, 0.5771]], "relaxed_in": "r²SCAN+rVV10", "starting_structure": "a calculated one from the Open Quantum Materials Database"}, "values": {"sites": {"In": {"Vzz_1e21_V_per_m2": 9.33, "asymmetry": 0.0, "Vzz_axis": "along c (towards a neighbouring F)", "isotope": "115In", "quadrupole_coupling_size_MHz": 174, "highest_NQR_line_MHz": 29.0}, "Sn": {"Vzz_1e21_V_per_m2": -14.9, "asymmetry": 0.0}, "O": {"Vzz_1e21_V_per_m2": -1.79, "asymmetry": 1.0, "isotope": "17O", "quadrupole_coupling_size_MHz": 1.11, "highest_NQR_line_MHz": 0.293}, "F": {"Vzz_1e21_V_per_m2": 8.84, "asymmetry": 0.0}}}, "ground_state": {"method": "r²SCAN+rVV10", "program": "dft", "energy_above_hull_meV_per_atom": 100, "magnetic_order": "none"}, "notes_on_the_results": {"notes": ["By Löwdin's projections, In's p orbital along the axis of Vzz holds 0.35 electrons, and the two across it 0.41 each on average. These counts move charge from anions to cations, so they compare only between sites with like neighbours, and to about 0.03 electron. In our tests an imbalance of under 0.2 electron followed the gradient poorly.", "Where the asymmetry is near 1, Vzz's sign and axis say little."]}, "run_times": {"this_property": ["r²SCAN+rVV10 single point with electric field gradients (5 atoms, 490 k-points): 9 s on 4 vCPUs (AMD EPYC).", "r²SCAN+rVV10 single point (5 atoms, 490 k-points): 9 s on 4 vCPUs (AMD EPYC).", "Together these used 72 vCPU-seconds."]}}